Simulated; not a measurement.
{"formula": "SnSe2", "space_group": "P-3m1", "property": "relaxed structure and ground state", "method": {"name": "PBE+D3", "program": "dft", "in_general": "The crystal is relaxed with density functional theory in a plane-wave PAW code, using PBE+D3, with spin. That is PBE, a GGA functional, with the D3(BJ) correction for dispersion forces. DFT starts from a learned potential's guess (PET-MAD or PET-OMat) where that lies near the starting structure, and from the starting structure too where the guess goes far. A few collinear magnetic orders are tried wherever a moment survives, and the relaxation keeps the starting symmetry unless such an order lowers it. All this is at 0 K, for perfectly ordered crystals, without zero-point energy, spin–orbit coupling or a Hubbard U."}, "structure": {"cell": {"a": 3.84, "c": 6.01}, "sites": [["Sn", "1a", 0, 0, 0], ["Se", "2d", "1/3", "2/3", 0.2652]], "relaxed_in": "PBE+D3", "starting_structure": "a measured one from the Crystallography Open Database", "before_relaxation": {"space_group": "P-3m1", "cell": {"a": 3.811, "c": 6.136}, "sites": [["Sn", "1a", 0, 0, 0], ["Se", "2d", "1/3", "2/3", 0.249]]}}, "values": {"volume_Å3_per_atom": 25.58, "density_g_per_cm3": 5.99, "formation_energy_eV_per_atom": -0.354, "band_gap_eV": 0.34, "least_direct_gap_eV": 0.83, "magnetic_order": "none"}, "measured": ["Measured at an unlisted temperature: a = 3.811 Å and c = 6.136 Å (Liu and Chang, Journal of Alloys and Compounds, 1992; COD 1548807). The relaxed volume is 0.6% smaller. In the measured cell, the relaxed fractional coordinates put every atom within 0.10 Å of its measured place."], "notes_on_the_results": {"notes": ["Relaxed SnSe₂: space group P-3m1, 3 atoms in the primitive cell, 25.58 Å³ per atom, 5.99 g/cm³", "Neighbours: Sn has 6 Se at 2.73 Å [SnSe₆ octahedron]. Se has 3 Sn at 2.73 Å. The shortest Sn–Sn distance is 3.84 Å.", "The strongest bonds, judged by their lengths, form layers, and the shortest contact between those is Se–Se at 3.59 Å.", "Formation energy: −0.354 eV per atom, from white Sn (space group I4_1/amd; PBE+D3 puts this form 49 meV per atom lower than grey Sn) and trigonal Se (space group P3_121).", "Magnetism: no moments survive from a start with parallel spins.", "Band gap (PBE+D3): 0.34 eV, indirect, from a point near k = (0.07, 0.07, 0) to a point near k = (0, 0.43, 0.34). The least direct gap is 0.83 eV, at Γ. Here k is in the reciprocal axes of the conventional cell."]}, "run_times": {"this_calculation": ["PBE+D3 single point (3 atoms, 144 k-points, spin-polarised): 3 s on 4 vCPUs (AMD EPYC).", "PBE+D3 relaxation, 3 runs (3 atoms): from 3 s (288 k-points, 2 steps) to 6 s (600 k-points, 4 steps) on 4 vCPUs (AMD EPYC), summing to 14 s.", "PBE+D3 single point with band energies, 3 runs (3 atoms, 320 k-points): from 3 s (bands at 36 k-points) to 5 s (bands at 192 k-points) on 4 vCPUs (AMD EPYC), summing to 12 s.", "s-dftd3, D3 dispersion energies at several volumes (3 atoms): 1 s on 4 vCPUs (Intel Xeon).", "Together these used 2.0 vCPU-minutes."]}}